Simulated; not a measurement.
{"formula": "CsMnRu2O8", "space_group": "P-1", "property": "refractive index and optical absorption", "method": {"name": "r²SCAN by independent particles, moved to HSE06's gap, without excitons, local fields, phonons or spin–orbit coupling", "program": "dft", "known_error": "We have no test on magnets, and in our tests on 54 other crystals with direct gaps over 1.2 eV, it missed the refractive index measured below the gap by 3% on average."}, "notes": ["The onsets share the error of HSE06's gap. In our tests on 44 magnetic insulators of 3d metals, HSE06 missed the measured gap, mostly an edge of absorption, by 0.7 eV on average, and was usually too wide.", "The remaining notes are on the crystal's structure and ground state.", "r²SCAN can choose the wrong magnetic order, or give one to a crystal that really has none."], "caution": "Some of these results are doubtful; see the notes after them.", "values": {"refractive_index_at_long_wavelengths": 2.47, "electronic_permittivity": 6.14, "refractive_index_at_589_nm": 3.85, "refractive_index_at_589_nm_by_polarisation": {"at 39° from c": 2.7, "at 29° from b": 3.7, "at 48° from a": 5.15}, "birefringence_at_long_wavelengths": 0.462, "birefringence_at_589_nm": 2.448, "abbe_number": null, "onset_of_direct_absorption_at_1_per_μm_eV": 1.93, "onset_above_band_gap_eV": 0.14, "onset_of_direct_absorption_at_10_per_μm_eV": 2.05, "direct_absorption_at_589_nm_per_μm": 24, "efficiency_of_an_ideal_solar_cell_0.5_μm_thick_by_direct_absorption_percent": 22.3}, "structure": {"cell": {"a": 4.965, "b": 5.092, "c": 8.654, "alpha": 81.93, "beta": 82.79, "gamma": 69.71}, "sites": [["Cs", "1a", 0, 0, 0], ["Mn", "1b", 0, 0, 0.5], ["Ru", "2i", 0.3972, 0.3916, 0.3098], ["O", "2i", 0.2236, 0.7723, 0.6708], ["O", "2i", 0.2291, 0.2334, 0.4745], ["O", "2i", 0.2761, 0.7542, 0.3338], ["O", "2i", 0.3149, 0.3411, 0.1308]], "relaxed_in": "r²SCAN", "starting_structure": "a calculated one from the Alexandria database"}, "ground_state": {"method": "r²SCAN", "program": "dft", "energy_above_hull_meV_per_atom": 140, "magnetic_order": "antiferromagnetic"}, "notes_on_the_results": {"notes": ["Every transition is moved up by 1.36 eV, which makes the least direct gap 1.90 eV, as in HSE06. The band gap in HSE06 is 1.80 eV, and without phonons nothing is absorbed between the two.", "The transition across r²SCAN's least direct gap is forbidden or nearly so: its Kane energy 2|p|²/m is under 0.01 eV. No transition at that point up to 3.0 eV higher has a mean Kane energy of 1 eV.", "Some polarisation reaches 1 per μm at 1.90 eV, and at 2.07 eV all of them do, a spread of 0.16 eV. The first polarisation lies at 24° from b and the last at 39° from c, 89° apart.", "Up to 9 eV, the mean ε₂, smoothed by 0.1 eV, has peaks of 8.6 at 2.2 eV, 4.5 at 5.1 eV, 5.1 at 6.1 eV and 3.2 at 8.9 eV.", "Light of 589 nm lies above the direct gap, so the index there is the real part of a complex one, which we haven't tested and which can change fast with the wavelength. The mean index doesn't rise from 656 nm to 486, where it is 3.18 and 2.17, so it has no Abbe number.", "The mean indices, the absorption, its onsets and the efficiency are from n and k averaged over the three principal polarisations, whose permittivities are the eigenvalues of the complex tensor. The electronic permittivity is the mean of those eigenvalues in the static limit, and so needn't be the mean index squared. At 589 nm the three polarisations have indices of 2.70, 3.73 and 5.13, and coefficients 4πk/λ of 2.5, 30 and 41 per μm. The principal polarisations aren't all linear here, so their indices differ from those of linear ones, which give the birefringence. The onsets that are given for single polarisations are for linear ones, which needn't be these. Where the polarisations differ much, a real film or powder can be far from their mean, depending on its grains' size and orientation.", "Sunlight (AM1.5G) offers 19.7 mA/cm² above the band gap of 1.80 eV, of which a film 500 nm thick on a mirror, with no reflection at its front, absorbs 16.2 by direct transitions. With only the radiative loss of a perfect absorber with that gap, a film's efficiency would be 22.3%. That is as uncertain as the absorption near the edge.", "The shift exceeds the gap that it corrects, so the strength of the absorption near the edge is uncertain. Where that absorption is strong, the index is uncertain too, even at long wavelengths. In a magnet one shift for all transitions is crude, and those within an ion's own shell, which colour many such crystals, are missing.", "HSE06 can hold up moments and open a false gap in a compound of a 4d or 5d metal that is really a metal, as many ruthenates and molybdates are.", "The remaining notes are on the crystal's structure and ground state.", "The crystal's relaxation began in space group C2/m with 12 atoms in the primitive cell, and didn't keep that symmetry.", "Without a U, the gap in r²SCAN of a compound with moments on an open d shell can be several times too narrow.", "The ground state leaves out spin–orbit coupling, which is strong on Ru, and can change or remove the moments, and with them the order and any gap."]}, "run_times": {"this_property": ["HSE06 single point with band energies (24 atoms, 20 k-points, bands at 6 k-points, spin-polarised): 2.3 min on 16 vCPUs (Intel Xeon).", "r²SCAN single point with independent-particle optics (24 atoms, 108 k-points, 216 bands, k·p interpolation between the k-points, spin-polarised): 4.2 min on 16 vCPUs (Intel Xeon).", "r²SCAN single point with independent-particle optics (24 atoms, 108 k-points, 1 k-point for the optics, 63 empty bands, spin-polarised): 3.9 min on 16 vCPUs (Intel Xeon).", "Together these used 2.8 vCPU-hours."]}}